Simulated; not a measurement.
{"material": "Ni(001) on OsO₂(110) (rutile structure)", "family": "metal films on metallic oxides", "design": {"metal": "Ni(001)", "substrate": "OsO2(110)"}, "interface": "Ni(001) on OsO₂(110) (rutile structure)", "metal_structure": "fcc", "model": "A clean film on a clean face, at 0 K. It is strained to a common cell with at least six of its atoms to a layer, and never to a smaller one or a multiple of that, even where the two lattices match, so it usually meets the face at many different sites. The work of adhesion is the work to part them, or twice the metal's surface energy if that is less. The contact angle follows from it by the Young–Dupré equation.", "method": "r²SCAN+rVV10 with PAW at 450 eV, in the DFT code. The learned potential PET-MAD searched for the face's reconstruction and the film's placing, and DFT relaxed the lowest that it found, with the ceramic's lower half held and the film's outer layers rigid. There is no dipole correction. Each material's crystal and surface energy, and an insulator's band edges, were calculated once beforehand, and aren't among this design's timed runs.", "check_against_measurements": {"summary": "No measurement of wetting was found for these crystals, so the values are unchecked. On insulating oxides and halides, the same method's changes were 0.73 J/m² off, against 0.84 for predicting none.", "properties": {}}, "known_limit": "There is no Hubbard U, and no spin unless the metal is a magnet, so the oxide's metal ions at the cut face may be poorly described.", "warnings": ["The pair was screened for reactions by a potential with no spin, which can miss this metal's."], "caution": "Some of these results are doubtful; see the notes after them.", "work_of_adhesion_J_per_m2": 2.81, "work_to_part_J_per_m2": 2.81, "work_to_part_before_sides_relax_J_per_m2": 3.7, "work_to_part_by_PET_MAD_J_per_m2": 2.14, "given_back_as_sides_relax_J_per_m2": {"film": 0.2, "ceramic": 0.69}, "contact_angle_degrees": 92, "metal_surface_energy_J_per_m2": 2.91, "ceramic_surface_energy_mean_of_both_faces_J_per_m2": 2.04, "first_layer_above_highest_ceramic_atom_angstrom": 1.34, "first_layer_to_nearest_ceramic_atom": {"Ni–O": {"least_angstrom": 1.84, "mean_angstrom": 2.18, "film_atoms": 13, "film_atoms_near_the_least": 10, "near_means_within_angstrom": 0.35}, "Ni–Os": {"least_angstrom": 2.41, "mean_angstrom": 2.73, "film_atoms": 13, "film_atoms_near_the_least": 9, "near_means_within_angstrom": 0.35}}, "in_the_top_angstrom_of_a_cell_of_the_bare_face": "1 O", "area_angstrom2": 80.4, "film_principal_strains": [0.0211, 0.0078], "angle_as_laid_between_film_shortest_in_plane_bond_and_face_shortest_repeat_degrees": 11.2, "k_mesh": [3, 3, 1], "crystals": ["OsO₂ is indexed in P42/mnm, with a = 4.453 Å, c = 3.190 Å, as DFT relaxed it. It started from the Crystallography Open Database's entry 9007542, which PET-MAD relaxed first."], "structure_relaxed_by_PET_MAD": {"cell_angstrom": [[-6.298, 6.381, 0.0], [-6.298, -6.381, 0.0], [0.0, 0.0, 26.065]], "elements": ["O", "O", "O", "O", "Os", "Os", "Os", "Os", "Os", "Os", "Os", "Os", "O", "O", "O", "O", "O", "O", "O", "O", "O", "O", "O", "O", "O", "O", "O", "O", "Os", "Os", "Os", "Os", "Os", "Os", "Os", "Os", "O", "O", "O", "O", "O", "O", "O", "O", "O", "O", "O", "O", "O", "O", "O", "O", "Os", "Os", "Os", "Os", "Os", "Os", "Os", "Os", "O", "O", "O", "O", "O", "O", "O", "O", "O", "O", "O", "O", "Ni", "Ni", "Ni", "Ni", "Ni", "Ni", "Ni", "Ni", "Ni", "Ni", "Ni", "Ni", "Ni", "Ni", "Ni", "Ni", "Ni", "Ni", "Ni", "Ni", "Ni", "Ni", "Ni", "Ni", "Ni", "Ni", "Ni", "Ni", "Ni", "Ni", "Ni", "Ni", "Ni", "Ni", "Ni", "Ni", "Ni", "Ni", "Ni", "Ni", "Ni", "Ni", "Ni", "Ni", "Ni", "Ni", "Ni", "Ni", "Ni", "Ni", "Ni", "Ni"], "positions_angstrom": [[-3.152, 3.192, 5.5], [-3.152, 0.001, 5.5], [-9.45, 0.001, 5.5], [-3.152, -3.189, 5.5], [-6.301, -3.189, 6.724], [-0.003, 0.001, 6.724], [-6.301, 0.001, 6.724], [-6.301, 3.192, 6.724], [-9.45, -1.594, 6.574], [-3.152, 1.596, 6.574], [-9.45, 1.596, 6.574], [-3.152, -1.594, 6.574], [-5.106, 4.787, 6.613], [-5.106, 1.596, 6.613], [-5.106, -4.784, 6.613], [-5.106, -1.594, 6.613], [-7.496, -1.594, 6.614], [-7.496, -4.784, 6.614], [-7.496, 1.596, 6.614], [-7.496, 4.786, 6.614], [-3.151, 3.191, 7.866], [-3.151, 0.001, 7.866], [-9.449, 0.001, 7.866], [-3.151, -3.189, 7.866], [-6.298, -3.19, 8.607], [-0.0, 0.0, 8.607], [-6.298, 0.0, 8.607], [-6.298, 3.19, 8.607], [-3.149, 3.19, 9.802], [-3.149, 0.0, 9.802], [-9.447, 0.0, 9.802], [-3.149, -3.19, 9.802], [-6.298, -1.595, 9.802], [-6.298, -4.786, 9.802], [-6.298, 1.595, 9.802], [-6.298, 4.785, 9.802], [-8.239, -1.595, 9.802], [-1.941, 1.595, 9.802], [-8.239, 1.595, 9.802], [-1.941, -1.595, 9.802], [-10.654, -1.595, 9.802], [-4.356, 1.595, 9.802], [-10.654, 1.595, 9.802], [-4.356, -1.595, 9.802], [-6.296, -3.189, 11.024], [0.012, 0.011, 11.069], [-6.307, -0.008, 11.07], [-6.296, 3.191, 11.1], [-3.16, 3.228, 11.723], [-3.145, 0.001, 11.681], [-9.442, 0.002, 11.768], [-3.128, -3.225, 11.723], [-6.297, -3.191, 13.066], [-0.044, 0.034, 13.121], [-6.251, -0.032, 13.127], [-6.296, 3.192, 13.134], [-9.438, -1.611, 12.979], [-3.16, 1.585, 12.839], [-9.453, 1.615, 12.98], [-3.137, -1.581, 12.839], [-5.101, 4.815, 13.186], [-5.096, 1.571, 12.929], [-5.104, -4.762, 12.982], [-5.075, -1.622, 12.92], [-7.488, -1.615, 12.992], [-7.52, -4.756, 12.922], [-7.492, 1.569, 13.194], [-7.497, 4.813, 12.937], [-3.32, 3.055, 14.118], [-3.156, 0.001, 14.085], [-9.445, 0.001, 14.145], [-2.984, -3.051, 14.12], [-7.802, 3.876, 15.321], [-4.519, -0.132, 15.358], [-4.0, -2.716, 15.594], [-7.017, 1.553, 15.126], [-6.772, -0.821, 15.446], [-6.307, -3.189, 15.432], [-5.854, -5.56, 15.439], [-9.742, 1.218, 15.538], [-9.18, -1.228, 15.542], [-8.617, -3.666, 15.6], [-1.82, 0.142, 15.378], [-11.887, -1.546, 15.122], [-4.811, 2.517, 15.311], [-0.496, -0.798, 17.093], [-3.426, 1.216, 17.112], [-2.904, -1.217, 17.114], [-6.309, 3.186, 17.07], [-5.83, 0.79, 17.097], [-5.341, -1.68, 17.16], [-4.882, -4.189, 17.191], [-8.706, 2.66, 17.161], [-8.204, 0.261, 17.14], [-7.74, -2.195, 17.194], [-7.28, -4.705, 17.162], [-10.721, -0.264, 17.139], [-10.213, -2.664, 17.164], [-7.765, 4.17, 18.832], [-4.374, -0.248, 18.832], [-3.89, -2.702, 18.832], [-7.281, 1.715, 18.832], [-6.796, -0.739, 18.832], [-6.312, -3.193, 18.832], [-5.828, -5.647, 18.832], [-9.703, 1.225, 18.832], [-9.218, -1.23, 18.832], [-8.734, -3.684, 18.832], [-1.952, 0.243, 18.832], [-11.641, -1.72, 18.832], [-4.859, 2.206, 18.832], [-0.499, -0.739, 20.565], [-3.405, 1.225, 20.565], [-2.921, -1.23, 20.565], [-6.312, 3.188, 20.565], [-5.827, 0.734, 20.565], [-5.343, -1.72, 20.565], [-4.858, -4.174, 20.565], [-8.734, 2.697, 20.565], [-8.25, 0.243, 20.565], [-7.765, -2.211, 20.565], [-7.281, -4.665, 20.565], [-10.672, -0.248, 20.565], [-10.187, -2.702, 20.565]]}, "structure_relaxed_by_DFT": {"cell_angstrom": [[-6.298, 6.381, 0.0], [-6.298, -6.381, 0.0], [0.0, 0.0, 26.065]], "elements": ["O", "O", "O", "O", "Os", "Os", "Os", "Os", "Os", "Os", "Os", "Os", "O", "O", "O", "O", "O", "O", "O", "O", "O", "O", "O", "O", "O", "O", "O", "O", "Os", "Os", "Os", "Os", "Os", "Os", "Os", "Os", "O", "O", "O", "O", "O", "O", "O", "O", "O", "O", "O", "O", "O", "O", "O", "O", "Os", "Os", "Os", "Os", "Os", "Os", "Os", "Os", "O", "O", "O", "O", "O", "O", "O", "O", "O", "O", "O", "O", "Ni", "Ni", "Ni", "Ni", "Ni", "Ni", "Ni", "Ni", "Ni", "Ni", "Ni", "Ni", "Ni", "Ni", "Ni", "Ni", "Ni", "Ni", "Ni", "Ni", "Ni", "Ni", "Ni", "Ni", "Ni", "Ni", "Ni", "Ni", "Ni", "Ni", "Ni", "Ni", "Ni", "Ni", "Ni", "Ni", "Ni", "Ni", "Ni", "Ni", "Ni", "Ni", "Ni", "Ni", "Ni", "Ni", "Ni", "Ni", "Ni", "Ni", "Ni", "Ni"], "positions_angstrom": [[-3.152, 3.192, 5.5], [-3.152, 0.001, 5.5], [-9.45, 0.001, 5.5], [-3.152, -3.189, 5.5], [-6.301, -3.189, 6.724], [-0.003, 0.001, 6.724], [-6.301, 0.001, 6.724], [-6.301, 3.192, 6.724], [-9.45, -1.594, 6.574], [-3.152, 1.596, 6.574], [-9.45, 1.596, 6.574], [-3.152, -1.594, 6.574], [-5.106, 4.787, 6.613], [-5.106, 1.596, 6.613], [-5.106, -4.784, 6.613], [-5.106, -1.594, 6.613], [-7.496, -1.594, 6.614], [-7.496, -4.784, 6.614], [-7.496, 1.596, 6.614], [-7.496, 4.786, 6.614], [-3.151, 3.191, 7.866], [-3.151, 0.001, 7.866], [-9.449, 0.001, 7.866], [-3.151, -3.189, 7.866], [-6.298, -3.19, 8.607], [-0.0, 0.0, 8.607], [-6.298, 0.0, 8.607], [-6.298, 3.19, 8.607], [-3.149, 3.19, 9.802], [-3.149, 0.0, 9.802], [-9.447, 0.0, 9.802], [-3.149, -3.19, 9.802], [-6.298, -1.595, 9.802], [-6.298, -4.786, 9.802], [-6.298, 1.595, 9.802], [-6.298, 4.785, 9.802], [-8.239, -1.595, 9.802], [-1.941, 1.595, 9.802], [-8.239, 1.595, 9.802], [-1.941, -1.595, 9.802], [-10.654, -1.595, 9.802], [-4.356, 1.595, 9.802], [-10.654, 1.595, 9.802], [-4.356, -1.595, 9.802], [-6.299, -3.19, 10.997], [0.006, 0.006, 11.033], [-6.306, -0.006, 11.033], [-6.299, 3.19, 11.066], [-3.173, 3.217, 11.706], [-3.152, 0.0, 11.676], [-9.449, 0.0, 11.727], [-3.13, -3.216, 11.706], [-6.302, -3.189, 13.077], [-0.031, 0.048, 13.133], [-6.275, -0.045, 13.133], [-6.302, 3.191, 13.168], [-9.457, -1.604, 12.92], [-3.163, 1.587, 12.837], [-9.444, 1.605, 12.919], [-3.143, -1.586, 12.837], [-5.099, 4.813, 13.148], [-5.096, 1.561, 12.98], [-5.086, -4.756, 12.944], [-5.072, -1.621, 12.898], [-7.517, -1.622, 12.942], [-7.531, -4.757, 12.897], [-7.504, 1.569, 13.149], [-7.507, 4.822, 12.98], [-3.318, 3.102, 14.073], [-3.154, 0.001, 14.049], [-9.451, 0.001, 14.076], [-2.988, -3.101, 14.073], [-7.798, 3.953, 15.308], [-4.466, -0.188, 15.405], [-4.007, -2.73, 15.559], [-7.067, 1.616, 15.189], [-6.75, -0.786, 15.468], [-6.303, -3.19, 15.483], [-5.855, -5.593, 15.469], [-9.749, 1.218, 15.535], [-9.154, -1.217, 15.534], [-8.6, -3.65, 15.559], [-1.842, 0.192, 15.404], [-11.835, -1.615, 15.191], [-4.806, 2.427, 15.311], [-0.496, -0.782, 17.108], [-3.402, 1.235, 17.12], [-2.903, -1.236, 17.12], [-6.303, 3.19, 17.08], [-5.811, 0.782, 17.108], [-5.33, -1.69, 17.179], [-4.873, -4.191, 17.199], [-8.699, 2.67, 17.152], [-8.206, 0.261, 17.146], [-7.733, -2.19, 17.199], [-7.275, -4.689, 17.179], [-10.696, -0.261, 17.146], [-10.204, -2.669, 17.152], [-7.756, 4.172, 18.863], [-4.365, -0.245, 18.863], [-3.881, -2.699, 18.863], [-7.272, 1.718, 18.863], [-6.787, -0.736, 18.863], [-6.303, -3.19, 18.863], [-5.818, -5.644, 18.863], [-9.694, 1.227, 18.863], [-9.209, -1.227, 18.863], [-8.725, -3.681, 18.863], [-1.943, 0.246, 18.863], [-11.632, -1.718, 18.863], [-4.85, 2.209, 18.863], [-0.49, -0.736, 20.596], [-3.396, 1.227, 20.596], [-2.912, -1.227, 20.596], [-6.303, 3.191, 20.596], [-5.818, 0.736, 20.596], [-5.334, -1.718, 20.596], [-4.849, -4.172, 20.596], [-8.725, 2.7, 20.596], [-8.24, 0.246, 20.596], [-7.756, -2.208, 20.596], [-7.272, -4.662, 20.596], [-10.663, -0.245, 20.596], [-10.178, -2.699, 20.596]]}, "notes_on_the_results": {"warnings": ["Some of the ceramic's atoms have moments in the joined cell, so its bare slab was relaxed with spin too, from those moments. That lowered it by 0.16 J/m², with moments that ended at up to 0.68 μB. The work to part allows for this, though only roughly, since the two cells' moments needn't be arranged alike. The ceramic's surface energy doesn't."]}, "run_times": ["search of a film's placings with PET-MAD (124 atoms): 110 s on 16 vCPUs (AMD EPYC).", "r²SCAN+rVV10 relaxation of a slab (124 atoms): 457 s on 60 vCPUs (AMD EPYC).", "r²SCAN+rVV10 relaxation of a slab, 4 runs (52 to 72 atoms): 36 to 1,388 s each on 16 vCPUs (AMD EPYC).", "r²SCAN+rVV10 relaxation of a slab (72 atoms): 1,677 s on 16 vCPUs (AMD EPYC)."]}